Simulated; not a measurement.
{"formula": "Sr(N3)F", "space_group": "P2_1/m", "property": "elastic stiffness", "method": {"name": "r²SCAN, from the stresses under strains of about 1% with the atoms relaxed, at 0 K", "program": "dft", "known_error": "In our tests of r²SCAN on semiconductors and insulators without moments, the bulk modulus was typically 6% from the measured one (167 crystals), and the shear modulus 4%, mostly too high (57)."}, "notes": ["The constants are the independent ones, in Voigt's notation, with x along a and y in the plane of a and b.", "The first three moduli are a polycrystal's, as Hill's means of Reuss's and Voigt's bounds, and they give the sound speeds and the Debye temperature. The hydrostatic bulk modulus is a single crystal's, in the limit of zero pressure. The minimum conductivity is Cahill's estimate of what vibrations alone would carry in the same solid fully disordered, at high temperature, and isn't the crystal's.", "An elastically stable crystal can still have unstable vibrations.", "The remaining notes are on the crystal's structure and ground state.", "r²SCAN makes azides too stable beside N₂. So an azide can seem stable though the real one would release energy by giving off N₂.", "The gap in r²SCAN is typically 20 to 30% too narrow, by our tests."], "caution": "Some of these results are doubtful; see the notes after them.", "structure": {"cell": {"a": 5.57, "b": 3.91, "c": 6.723, "beta": 100.08}, "sites": [["Sr", "2e", 0.1685, 0.25, 0.3075], ["N", "2e", 0.1414, 0.25, 0.8831], ["N", "2e", 0.3373, 0.25, 0.8403], ["N", "2e", 0.5307, 0.25, 0.7966], ["F", "2e", 0.8076, 0.25, 0.4714]], "relaxed_in": "r²SCAN", "starting_structure": "a calculated one from the Alexandria database"}, "values": {"bulk_modulus_GPa": 36.7, "shear_modulus_GPa": 20.7, "young_modulus_GPa": 52.3, "poisson_ratio": 0.26, "elastically_stable": true, "elastic_constants_GPa": {"C11": 58.4, "C12": 30.3, "C13": 27.8, "C22": 87.6, "C23": 35.7, "C33": 53.9, "C44": 29.0, "C55": 25.5, "C66": 32.3, "C15": -20.0, "C25": 4.0, "C35": -13.5, "C46": 2.6}, "density_g_per_cm3": 3.42, "hydrostatic_bulk_modulus_GPa": 30.4, "bulk_modulus_bounds_GPa": [30.4, 43.1], "shear_modulus_bounds_GPa": [17.0, 24.4], "universal_anisotropy_index": 2.6, "bulk_over_shear_modulus": 1.77, "young_moduli_along_x_y_z_GPa": [29.6, 45.9, 30.1], "linear_compressibilities_along_x_y_z_per_TPa": [19.1, -3.22, 17.0], "longitudinal_sound_speed_km_per_s": 4.33, "transverse_sound_speed_km_per_s": 2.46, "mean_sound_speed_km_per_s": 2.73, "debye_temperature_K": 334, "minimum_lattice_thermal_conductivity_W_per_m_K": 0.87}, "ground_state": {"method": "r²SCAN", "program": "dft", "energy_above_hull_meV_per_atom": 77, "magnetic_order": "none"}, "notes_on_the_results": {"notes": ["The crystal is so anisotropic that its polycrystal's moduli are only a rough guide."]}, "run_times": {"this_property": ["r²SCAN relaxation in a fixed cell for the elastic constants, 9 runs (10 atoms, 144 k-points): from 8 s (5 steps) to 14 s (7 steps) on 16 vCPUs (AMD EPYC), summing to 1.7 min."]}}